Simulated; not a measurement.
{"formula": "Ti2PdPt", "space_group": "P4/mmm", "property": "orbital make-up of the electronic states", "method": {"name": "r²SCAN, with Löwdin's projections of the states", "program": "our DFT code", "known_error": "In our tests on 61 crystals, our DFT code and VASP agreed within 0.05 eV on a centre and 1 point on a share nine times in ten, but another choice of orbitals often changes a share by 10 to 60% of itself, and typically moves a centre by 0.1 eV, or by 0.3 for an early metal's d and 0.7 for a metal's p."}, "notes": ["Our DFT code projects the states on free atoms' orbitals, made orthogonal by Löwdin's method, and our own script averages over energy, so counts and shares are approximate.", "A shell's centre is the mean energy of the middle 80% of its filled states, over all its element's atoms, and its marks are the means around their 10% and 90% points. Its count includes its share of the bonds, so a formally empty shell has one too.", "Energies are from the Fermi level, and states are counted down to −12 eV, or −17 for Ti 3d. A shell may have gaps between its marks, so its centre is a mean and needn't be a level. Weight in a distant band can pull a mark far out, and the centre too.", "Densities of states are of both spins, and are converged to about 5%, except beside narrow peaks and in dips. Those at the Fermi level are averaged over about 0.1 eV, so beside a steep edge they take in its tail.", "The rest of the states lies in shells that aren't named, such as most elements' outer s, or in no orbital, as between the atoms. Most metals' empty p shells aren't projected on, so their neighbours' counts and shares take in part of that weight.", "These states are calculated without spin–orbit coupling, which would split Pt 5d.", "The remaining notes are on the crystal's structure and ground state.", "r²SCAN can give a metal moments that are too large, or that the real one lacks, and can choose the wrong order."], "structure": {"cell": {"a": 4, "c": 3.849}, "sites": [["Ti", "2e", 0, 0.5, 0.5], ["Pd", "1a", 0, 0, 0], ["Pt", "1c", 0.5, 0.5, 0]], "relaxed_in": "r²SCAN", "starting_structure": "a calculated one from the Alexandria database"}, "values": {"filled_shells": {"Ti 3d": {"electrons_per_atom": 2.8, "centre_eV": -2.0, "lower_mark_eV": -5.1, "upper_mark_eV": -0.3}, "Pd 4d": {"electrons_per_atom": 9.2, "centre_eV": -3.93, "lower_mark_eV": -5.4, "upper_mark_eV": -2.3}, "Pt 5d": {"electrons_per_atom": 8.9, "centre_eV": -4.11, "lower_mark_eV": -5.4, "upper_mark_eV": -2.3}}, "states_at_the_fermi_level_per_eV_per_atom": 0.7, "mean_states_per_eV_per_atom_in_ranges_from_the_fermi_level": {"−1.5 to 0 eV": 0.77, "−0.3 to 0 eV": 0.72, "0 to 0.3 eV": 0.74, "0 to 1.5 eV": 1.04}, "shares_at_the_fermi_level_percent": {"Ti 3d": 72, "Pd 4d": 8, "Pt 5d": 8, "the rest": 11}, "states_at_the_fermi_level_per_eV_per_atom_of_its_element": {"Ti 3d": 1.01, "Pd 4d": 0.23, "Pt 5d": 0.22}}, "ground_state": {"method": "r²SCAN", "program": "our DFT code", "energy_above_hull_meV_per_atom": 24, "magnetic_order": "antiferromagnetic"}, "notes_on_the_results": {"notes": ["Within 1.5 eV of the Fermi level the density of states, per eV and atom and averaged over about 0.1 eV, is highest (1.43) at +1.20 eV. Within 1.5 eV of the Fermi level it is lowest (0.52) at the lower end of that range."]}, "run_times": {"this_property": ["Our DFT code, r²SCAN single point with density of states (8 atoms, 405 k-points, 2,601-point k-mesh for the density of states, spin-polarised): 18 s on 16 vCPUs (AMD EPYC)."]}}